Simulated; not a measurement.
{"formula": "Ag3Al5", "space_group": "Amm2", "property": "electric field gradients and quadrupole couplings", "method": {"name": "r²SCAN", "program": "dft", "known_error": "In our tests on 74 crystals, 83 quadrupole couplings of various elements lay typically 10% from the measured ones, and within 25% four times in five, though small ones can be far off."}, "notes": ["The gradients are for atoms at rest. Vzz is the tensor's principal value of largest size. A coupling is the size of eQVzz/h, for the isotope's tabulated quadrupole moment Q (Stone, IAEA, INDC(NDS)-0833, 2021). A site's number counts its element's sites in the structure's order."], "caution": "Some of these results are doubtful; see the notes after them.", "values": {"sites": {"Ag1": {"Vzz_1e21_V_per_m2": -0.88, "asymmetry": 0.76}, "Ag2": {"Vzz_1e21_V_per_m2": -2.11, "asymmetry": 0.22}, "Al1": {"Vzz_1e21_V_per_m2": 0.63, "asymmetry": 0.82, "Vzz_axis": "along a (towards a neighbouring Al)", "isotope": "27Al", "quadrupole_coupling_size_MHz": 2.23, "highest_NQR_line_MHz": 0.608}, "Al2": {"Vzz_1e21_V_per_m2": -0.39, "asymmetry": 0.28, "Vzz_axis": "along c (towards a neighbouring Al)", "isotope": "27Al", "quadrupole_coupling_size_MHz": 1.37, "highest_NQR_line_MHz": 0.406}, "Al3": {"Vzz_1e21_V_per_m2": -0.71, "asymmetry": 0.71, "Vzz_axis": "along c (along its bonds to Ag and Al)", "isotope": "27Al", "quadrupole_coupling_size_MHz": 2.5, "highest_NQR_line_MHz": 0.695}, "Al4": {"Vzz_1e21_V_per_m2": 0.5, "asymmetry": 0.2, "Vzz_axis": "along a (towards a neighbouring Al)", "isotope": "27Al", "quadrupole_coupling_size_MHz": 1.79, "highest_NQR_line_MHz": 0.533}}}, "structure": {"cell": {"a": 2.957, "b": 7.977, "c": 11.122}, "sites": [["Ag", "2a", 0, 0, 0], ["Ag", "4e", 0.5, 0.2445, 0.3653], ["Al", "2a", 0, 0, 0.2437], ["Al", "2a", 0, 0, 0.4987], ["Al", "2a", 0, 0, 0.745], ["Al", "4e", 0.5, 0.2502, 0.6173]], "relaxed_in": "r²SCAN", "starting_structure": "a calculated one from the Alexandria database"}, "ground_state": {"method": "r²SCAN", "program": "dft", "energy_above_hull_meV_per_atom": 38, "magnetic_order": "none"}, "notes_on_the_results": {"notes": ["At Al2, a coarser mesh of k-points changes the gradient by 11%.", "At Al4, a coarser mesh of k-points changes the gradient by 9%.", "By Löwdin's projections, Al1's p orbital along the axis of Vzz holds 0.73 electrons, and the two across it 0.82 each on average; Al3's p orbital along the axis of Vzz holds 0.83 electrons, and the two across it 0.74 each on average; Al4's p orbital along the axis of Vzz holds 0.70 electrons, and the two across it 0.80 each on average. These counts move charge from anions to cations, so they compare only between sites with like neighbours, and to about 0.03 electron. In our tests an imbalance of under 0.2 electron followed the gradient poorly.", "At Ag1 and Ag2, a coarser mesh of k-points may change the gradient by up to a quarter, or by 0.04 × 10²¹ V/m² where it is small.", "Where the asymmetry is near 1, Vzz's sign and axis say little.", "The remaining notes are on the crystal's structure and ground state.", "Another structure of this formula, one from Alexandria in space group Cm, lies 27 meV per atom below the crystal."]}, "run_times": {"this_property": ["r²SCAN single point with electric field gradients, 2 runs (8 atoms): 13 s (1,408 k-points) and 41 s (3,168 k-points) on 16 vCPUs (Intel Xeon).", "r²SCAN single point (8 atoms, 720 k-points): 42 s on 4 vCPUs (Intel Xeon).", "Together these used 17 vCPU-minutes."]}}